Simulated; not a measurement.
{"what": "the B 1s, N 1s and O 1s XPS lines at a defect", "defect": "a dangling bond on Si, backed by two N and one O", "passivant": "B in place of the Si", "place": "4.1 Å into the amorphous Si₄O₅N₂ from interface 1, Si(001) under Si₄O₅N₂", "stack": "Si₄O₅N₂ on Si(001)", "series": ["XPS lines: one dangling bond's passivants (at H148, a dangling bond on Si, backed by two N and one O) in a stack of Si₄O₅N₂ on Si(001), by the passivant", "XPS lines: B in place of the Si on the dangling bonds in a stack of Si₄O₅N₂ on Si(001)"], "model": "The clean cell has 236 atoms and is 11.5 × 11.5 Å in the plane. It repeats 18 Å of Si and 11 Å of amorphous Si₄O₅N₂, with no vacuum. In the plane the Si has r²SCAN's lattice constant (a = 5.444 Å). The film is one small, fully bonded network of about 2.4 g/cm³, which stands in for the glass. The channel's atoms with one, two and three bonds to O or N number 4, 4 and 1 at interface 1, and 4, 5 and 3 at interface 2. The cell is one of 48 networks that were annealed by switching bonds under a model of springs, with six H atoms on chosen sorts of site. The learned potential PET-MAD relaxed the lowest, and r²SCAN chose among eight for a low energy, a clean gap, a small field in the channel and a usual density. The cell was aged until 47 anneals and pushes with PET-MAD proposed nothing that r²SCAN put 0.01 eV lower. r²SCAN then relaxed its atoms and its period. A real interface has many local structures, and this is only one.", "method": "XPS binding energies by ΔSCF in VASP 6.6.1, with plane waves to 420 eV and PAW potentials, in the screened hybrid HSE06, the meta-GGA r²SCAN and the GGA PBEsol, each self-consistent. A binding energy is the total energy with one core electron taken from one atom, less the ground state's, with the atoms held. The valence electrons relax about the hole. The hole is spherical and has no spin, and the other core electrons are frozen, so there are no multiplets, spin–orbit splittings, satellites or widths. The structures were relaxed beforehand in our DFT code's HSE06. The runs have the one k-point (¼, ¼, ¼). The electron leaves the cell, and the hole's periodic images are removed by this study's own solution of Komsa and Pasquarello's model, with the layers' calculated optical permittivities. That leaves a lone hole at its nearest interface, with the thick layer on each side going on for ever, and with any layer of under 8.5 Å between them as it is. No layer has free carriers. The defect has the lowest form that a search found near its site, from starts that were built by rule or proposed by learned potentials. It's named as it was built, and its bonds show what it became. Only a few of the added and near atoms have a hole. Most near ones were picked for a bond to an added atom or for the largest change of their potential in our DFT code, so they aren't typical. Each charge has the spin that a search for lower electronic states found in our DFT code, and keeps it with the hole. Of the charges that stayed at the defect, those given are up to three that HSE06 has lowest as the Fermi level crosses the gap of Si, with the one at its top, and the neutral one of a bare O vacancy. None under −4 was tried, and those over +4 only for some impurities and added protons. The defect's own images are removed by that model too, with static permittivities, and its cell is lined up with the clean stack at the far atoms. The PAW files are B_GW, H, N, O and Si_GW. VASP's warning from BRMIX comes once, as a charged cell's run starts from neutral atoms' densities, and is harmless there. Where mixing didn't settle, a run went on by direct minimisation, and any error from FEXCP is that first try's.", "known_errors": "Against measurements, this study's HSE06 values (r²SCAN's at metals) were off on average by 0.32 eV (28.4%) in 55 shifts of atoms at interfaces or defects (with the right sign in 50 of the 51 of 0.3 eV or more), 0.33 eV (12.1%) in 16 shifts between layers (with the right sign in 16 of the 16 of 0.3 eV or more) and 0.42 eV (42% of a typical shift of 1 eV) in 38 lines counted from another element's or from a metal's Fermi level. Our marks are 25% with nine right signs in ten for each of the first two groups, and 0.5 eV for the third. By those, the first misses. Without GeO₂'s values, whose miss led us to change Ge's PAW file, the first group was 0.29 eV (26.6%) off, and the first misses. 49 more measured values have no calculated one. A measured peak's assignment to a bonding is itself often inferred, and some were measured on another shell, as Ga's and Ge's 3d. Of the shifts in the first two groups, O's 12 were 0.50 eV (32.1%) off. As a test of the frozen core, HSE06's shifts between gas molecules were set against all-electron ΔSCF in PySCF: B 1s was, in one shift, 0.33 eV (7%) too large; N 1s was, on average over 5 shifts, 0.07 eV (2%) off; O 1s was, on average over 15 shifts, 0.02 eV (1%) off. In r²SCAN, a cell of twice the area moved six shifts in three clean stacks by up to 0.04 eV (4% of a shift of 1 eV), and a 4 × 4 mesh of k-points by up to 0.01. A shift between two layers includes this model's interface dipole. Its error can only be judged from the band offsets, which have the functional's own error too. Over this study's defects the size checks average 0.02, 0.03 and 0.07 eV at charges 0, ±1 and ±2 (about 9, 3 and 6% of the initial-state changes), though far-reaching forms have none. At ±3 and ±4, where few have one, the correction for the defect's images averages 0.4 eV (25%). No higher charge has one, so those are the least sure. ", "notes": ["A hole and its periodic images can pull an empty level under the filled ones, and the lowest state then has electrons in that level, which sudden photoemission need not put there. Where that happened or was likely, or the run didn't settle, the value is instead that of the state which direct minimisation reaches from the ground state's orbitals, with no empty bands, of which VASP warns. That is so in r²SCAN and PBEsol for B237 in charge 0."], "conventions": "A shift is positive where the binding energy is higher, and counts from a layer's mean line in the clean stack: N 1s and O 1s from that of the amorphous Si₄O₅N₂. A mean line is that of the layer's regular inner atoms, with their mean initial state and the mean screening of up to three of them. A shift's initial-state part is that of the core's Kohn–Sham level in the ground state, and its final-state part is the rest, which comes from how the hole is screened. Each binding energy is calculated as a difference from the same line in a gas, and put on an absolute scale by the measured B 1s at 202.85 eV in BF₃ (as given in Beach, Lawrence Berkeley Laboratory report LBL-19459, 1985), N 1s at 405.56 eV in NH₃ (as given in Huang, J. Chem. Theory Comput., 20, 7990, 2024) and O 1s at 539.9 eV in H₂O (as given in Huang, J. Chem. Theory Comput., 20, 7990, 2024). A shift uses no measured value. The valence edge of Si is its bulk's, at the layer's middle in the clean stack, in each functional's own bands, and a crystal's includes spin–orbit coupling. Its distance from this cell's last filled level is our DFT code's, with r²SCAN's for PBEsol. A measurement from the Fermi level is higher by that level's height over the edge. An IAO charge is an atom's charge in our DFT code's intrinsic atomic orbitals, in HSE06, without the hole. Atoms keep their numbers in the clean stack. A depth counts from the plane that divides two layers, which an interface's own atoms can lie on either side of. Both interfaces are Si(001) under Si₄O₅N₂. Added atoms follow the last. A change is an atom's binding energy with the defect, less its own in the clean stack. Places in Å count from the defect's centre, with z across the layers.", "mean_lines_of_the_clean_stack": [{"line": "O 1s", "layer": "amorphous Si₄O₅N₂", "inner_atoms": 17, "of_which_a_hole_counts_in_the_mean": 3, "shift_eV": "the zero", "O 1s binding energy from the valence edge of Si, eV": {"HSE06": 532.01, "r²SCAN": 532.35, "PBEsol": 532.5}, "standard_deviation_of_their_initial_state_shifts_in_PBEsol_eV": 0.14, "slope_of_the_layer's_initial_state_shifts_along_z_in_PBEsol_eV_per_nm": -0.26, "part of the line that is screening by the other layers, in the continuum model, eV": -0.19}, {"line": "N 1s", "layer": "amorphous Si₄O₅N₂", "inner_atoms": 5, "of_which_a_hole_counts_in_the_mean": 3, "shift_eV": "the zero", "N 1s binding energy from the valence edge of Si, eV": {"HSE06": 397.67, "r²SCAN": 397.91, "PBEsol": 398.19}, "standard_deviation_of_their_initial_state_shifts_in_PBEsol_eV": 0.24, "slope_of_the_layer's_initial_state_shifts_along_z_in_PBEsol_eV_per_nm": -0.26, "part of the line that is screening by the other layers, in the continuum model, eV": -0.27}], "the_same_atoms_in_the_clean_stack": [{"atom": "N132", "place": "2.6 Å into the amorphous Si₄O₅N₂ from interface 1", "bonds_angstrom": {"Si180": 1.731, "Si163": 1.779, "Si147": 1.801}, "bond_angles_degrees": [84, 127, 128], "iao_charge": -1.1, "N 1s shift, eV": {"HSE06": -0.11, "r²SCAN": -0.13, "PBEsol": -0.14}, "parts_of_PBEsol's_shift_eV": {"initial_state": 0.3, "final_state": -0.44}}, {"atom": "O186", "place": "5.2 Å into the amorphous Si₄O₅N₂ from interface 2", "bonds_angstrom": {"Si147": 1.631, "Si183": 1.659}, "bond_angles_degrees": [125], "iao_charge": -0.9, "O 1s shift, eV": {"HSE06": 0.24, "r²SCAN": 0.23, "PBEsol": 0.21}, "parts_of_PBEsol's_shift_eV": {"initial_state": 0.34, "final_state": -0.13}}], "with_the_defect": [{"charge": "0", "net_spin_moment_mu_B": 0, "Fermi levels at which our DFT code's HSE06 has it lowest of the charges that stayed at the defect, in eV over the valence edge of Si where that layer comes nearest, in a gap of 1.13 eV": [0.0, 1.13], "place": "4.0 Å into the amorphous Si₄O₅N₂ from interface 1", "new_bonds_angstrom": {"N132–B237": 1.51, "N140–B237": 1.46, "O186–B237": 1.37}, "atoms_with_a_hole": [{"atom": "B237", "which": "added", "place": "4.0 Å into the amorphous Si₄O₅N₂ from interface 1", "bonds_angstrom": {"O186": 1.369, "N140": 1.46, "N132": 1.508}, "bond_angles_degrees": [103, 124, 132], "iao_charge": 0.56, "B 1s binding energy from the valence edge of Si, eV": {"HSE06": 192.08, "r²SCAN": 192.38, "PBEsol": 192.68}}, {"atom": "N132", "which": "bonded to the added B", "place": "2.8 Å into the amorphous Si₄O₅N₂ from interface 1", "bonds_angstrom": {"B237": 1.508, "Si180": 1.743, "Si163": 1.775}, "bond_angles_degrees": [84, 124, 143], "iao_charge": -0.92, "N 1s shift, eV": {"HSE06": 0.11, "r²SCAN": 0.09, "PBEsol": 0.09}, "parts_of_PBEsol's_shift_eV": {"initial_state": 0.44, "final_state": -0.35}, "change_eV": {"HSE06": 0.23, "r²SCAN": 0.22, "PBEsol": 0.23}, "parts_of_PBEsol's_change_eV": {"initial_state": 0.14, "final_state": 0.09}}, {"atom": "O186", "which": "bonded to the added B", "place": "5.4 Å into the amorphous Si₄O₅N₂ from interface 1", "bonds_angstrom": {"B237": 1.369, "Si183": 1.658}, "bond_angles_degrees": [144], "iao_charge": -0.69, "O 1s shift, eV": {"HSE06": 0.35, "r²SCAN": 0.34, "PBEsol": 0.33}, "parts_of_PBEsol's_shift_eV": {"initial_state": 0.37, "final_state": -0.04}, "change_eV": {"HSE06": 0.11, "r²SCAN": 0.11, "PBEsol": 0.13}, "parts_of_PBEsol's_change_eV": {"initial_state": 0.03, "final_state": 0.1}}], "near_atoms_angstrom": {"B237": [0.0, 0.0, 0.0], "O186": [-0.35, 0.02, 1.32], "N140": [1.15, -0.73, -0.52], "N132": [-0.71, 0.48, -1.24], "Si163": [0.31, -0.72, -2.06], "Si183": [-0.59, -0.91, 2.67], "Si167": [2.83, -0.76, -0.69], "Si180": [-2.25, 1.03, -1.85], "N139": [-0.66, -2.13, -2.23], "O209": [-1.67, -2.03, 2.17], "O188": [3.18, 0.36, -1.83], "O198": [0.73, -1.68, 3.27], "N134": [-3.14, -0.52, -1.99], "N125": [1.41, -0.68, -3.45], "O191": [-2.88, 2.3, -0.97], "O189": [3.82, -0.33, 0.5], "O216": [-1.1, 0.04, 3.89]}, "PBEsol's initial-state changes of the near atoms' lines, with no hole, eV": {"O186 1s": 0.03, "N140 1s": 0.04, "N132 1s": 0.14, "Si163 2p": -0.05, "Si183 2p": 0.19, "Si167 2p": 0.02, "Si180 2p": 0.18, "N139 1s": 0.04, "O209 1s": -0.01, "O188 1s": -0.01, "O198 1s": 0.05, "N134 1s": 0.04, "N125 1s": 0.01, "O191 1s": 0.04, "O189 1s": 0.02, "O216 1s": 0.01}}], "agreement_of_the_functionals_on_the_changes": {"margin": 0.1, "all methods": {"on_each_atom's_sign": {"agree": 2, "disagree": 0}, "on_each_pair's_order": {"agree": 0, "disagree": 0, "too_close_to_tell": 1}}, "r²SCAN against HSE06": {"on_each_atom's_sign": {"agree": 2, "disagree": 0}, "on_each_pair's_order": {"agree": 1, "disagree": 0}, "mean_difference": -0.005, "mean_absolute_difference_as_percent_of_the_mean_size": 2.9, "mean_absolute_difference_in_changes_between_atoms_as_percent_of_their_mean_size": 8.3}, "PBEsol against HSE06": {"on_each_atom's_sign": {"agree": 2, "disagree": 0}, "on_each_pair's_order": {"agree": 0, "disagree": 0, "too_close_to_tell": 1}, "mean_difference": 0.01, "mean_absolute_difference_as_percent_of_the_mean_size": 5.9, "mean_absolute_difference_in_changes_between_atoms_as_percent_of_their_mean_size": 16.7}}, "median minutes for one hole on 32 CPUs, with each functional starting from the last one's orbitals": {"PBEsol": 2.7, "r²SCAN": 4.2, "HSE06": 17.8}, "run_times": ["single points of the ground state in VASP, in PBEsol, then r²SCAN, then HSE06, 2 runs (235 to 236 atoms): 1,782 to 2,056 s each on 32 vCPUs (AMD EPYC, Intel Xeon).", "single points with a core hole in VASP, in PBEsol, then r²SCAN, then HSE06, 11 runs (235 to 236 atoms): 923 to 2,536 s each on 32 vCPUs (AMD EPYC, Intel Xeon).", "single points with a core hole and no empty bands in VASP, from PBEsol's ground state, in PBEsol, then r²SCAN (235 atoms): 577 s on 32 vCPUs (Intel Xeon)."]}